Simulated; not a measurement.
{"material": "amorphous Ta₀.₉Nb₀.₁O₂.₁₄N₀.₂₄ on monolayer WSe₂", "family": "amorphous insulators on monolayer channels", "design": {"channel": "WSe2", "host": "Ta", "guest": "Nb", "share": 0.1, "nitrogen": 0.1}, "what": "one periodic stack of amorphous Ta₀.₉Nb₀.₁O₂.₁₄N₀.₂₄ and monolayer WSe₂, with two interfaces", "formula": "Nb4Ta31W12H8N9O78Se24", "method": "A stack is periodic, with one perfect trigonal prismatic sheet of 12 formula units between the two faces of a film of the insulator. The film was melted and quenched alone by the learned potential PET-MAD, with every mass set to 25 u, and four hydrogens on each face, which extra anions balance (two H₂O in an oxide). Restraints kept it within 21 Å, the anions apart, and each hydrogen on an anion near its face. That potential, with D3's dispersion, laid the sheet on the film and set the stack's height. Then r²SCAN+rVV10 relaxed its atoms for up to about eight steps at Γ, and r²SCAN at one other k-point lined up the sheet and the film's middle by the potentials at their atoms. The insulator's edges are medians over 6 cells of the glass alone, which PET-MAD quenched and r²SCAN relaxed. They are from PBE0 with 1/ε∞ of exact exchange, in one snapshot of PET-MAD's zero-point and 300 K vibrations. The sheet is cut from the 2H crystal, as r²SCAN+rVV10 relaxes that. Its edges are the free sheet's in HSE06, each moved as spin–orbit coupling moves r²SCAN's. The code is our DFT code, but for the crystal, the spin–orbit shifts and the glass's ε∞, which are VASP's.", "check_against_measurements": {"summary": "This method failed its check, against 20 barriers for holes by photoemission on MoS₂ and WS₂ of one or more layers. A change of insulator was 1.31 eV off (root mean square), where 0.5 was allowed and predicting no change gives 1.28. The values were 1.0 eV off, and the worst, one each of TiO₂ and ZnO, 2.5 eV. Three changes of channel on silica were 0.95 eV off, against 0.57. Six conduction edges by internal photoemission were from 0.4 eV too low to 1.4 eV too high. These figures are from before hydrogen was tethered to the anions in the melt. The channel's gap, which the barrier for electrons subtracts, is unchecked, as are the density, the permittivity and the bonds.", "properties": {}}, "caveats": ["The barriers rest on the dipoles of the film's faces, which the potential and the assumed amount of hydrogen set, and the standard errors leave that out. The potential feels no long-range field, and nothing keeps a film unpolarised. So a stack's barriers are for the film's middle, between faces whose own can differ by 2 eV. An insulator that is grown on a sheet may meet it quite differently, and its screening of the sheet's gap isn't included.", "A stack has a gap if r²SCAN gives it over 0.3 eV at its one k-point. The others are averaged in, and the mean is unsound if they are the majority.", "By our own rule, a cell is partly crystallised if its cations' strongest Bragg peak is over half a perfect crystal's. Glassy ones have 0.15 to 0.4 of it, and some lie between.", "The hybrid's gaps of these glasses can miss those of real films by about 2 eV either way. Silica's is 9.9 eV against a measured 8.9 (Afanas'ev and Stesmans, 2000).", "The quick quench leaves defects in some films, such as molecules of water, or silicon with under four anions."], "this_stack": {"electron_barrier_ev": -0.02, "hole_barrier_ev": 2.835, "r2scan_gap_at_one_k_point_ev": 1.34}, "mean_of_all_stacks": {"electron_barrier_ev": 0.077, "hole_barrier_ev": 2.743, "percent_with_a_gap": 87.5}, "partly_crystallised": false, "strongest_bragg_peak_of_the_cations": 0.263, "closest_pair_across_without_hydrogen": {"atoms": "Se–O", "angstrom": 3.06}, "hydrogens_on_no_anion": 0, "oxygens_with_two_or_more_hydrogens": 1, "quench_ps": 14.7, "structure_from_learned_potential": {"lattice_angstrom": [[11.424, 0.0, 0.0], [-5.712, 9.894, 0.0], [0.0, 0.0, 26.784]], "sites_fractional": [["W", 0.1617, 0.6467, 0.0578], ["Se", 0.8294, 0.3135, 0.9954], ["Se", 0.828, 0.3131, 0.12], ["W", 0.3302, 0.9798, 0.0583], ["Se", 0.9949, 0.6469, 0.996], ["Se", 0.9948, 0.6454, 0.1204], ["W", 0.1628, 0.1475, 0.059], ["Se", 0.8299, 0.814, 0.9959], ["Se", 0.8261, 0.8122, 0.1202], ["W", 0.328, 0.4793, 0.0567], ["Se", 0.9965, 0.1468, 0.9972], ["Se", 0.9947, 0.1469, 0.1205], ["W", 0.495, 0.8134, 0.0567], ["Se", 0.1609, 0.48, 0.9952], ["Se", 0.1633, 0.4806, 0.1197], ["W", 0.4956, 0.313, 0.0576], ["Se", 0.1615, 0.9787, 0.998], ["Se", 0.1623, 0.9796, 0.1206], ["W", 0.6625, 0.6464, 0.0568], ["Se", 0.3279, 0.3115, 0.9957], ["Se", 0.3301, 0.3156, 0.1199], ["W", 0.8282, 0.9797, 0.0582], ["Se", 0.4955, 0.6466, 0.9943], ["Se", 0.4947, 0.6456, 0.1174], ["W", 0.6621, 0.1472, 0.0574], ["Se", 0.3278, 0.8133, 0.9955], ["Se", 0.3298, 0.8124, 0.1198], ["W", 0.8283, 0.4795, 0.0578], ["Se", 0.4953, 0.1461, 0.9955], ["Se", 0.4964, 0.1474, 0.12], ["W", 0.9935, 0.8116, 0.0588], ["Se", 0.6622, 0.4791, 0.9951], ["Se", 0.6617, 0.4805, 0.1195], ["W", 0.9954, 0.3142, 0.0581], ["Se", 0.6632, 0.9809, 0.9953], ["Se", 0.6603, 0.9795, 0.119], ["Nb", 0.3751, 0.5097, 0.383], ["O", 0.4422, 0.0793, 0.5236], ["N", 0.1522, 0.1163, 0.5001], ["O", 0.4387, 0.6015, 0.8122], ["Ta", 0.4944, 0.9883, 0.8372], ["N", 0.0884, 0.2253, 0.6833], ["Ta", 0.1988, 0.8726, 0.7517], ["N", 0.6932, 0.7796, 0.3018], ["O", 0.4736, 0.0702, 0.3477], ["Ta", 0.9359, 0.1061, 0.6422], ["O", 0.5586, 0.7871, 0.2118], ["Ta", 0.7205, 0.2517, 0.6819], ["O", 0.3385, 0.6118, 0.6419], ["O", 0.0111, 0.5724, 0.4538], ["O", 0.488, 0.9044, 0.5779], ["O", 0.8379, 0.0376, 0.5785], ["N", 0.3251, 0.7735, 0.4848], ["O", 0.2807, 0.802, 0.3879], ["O", 0.5316, 0.297, 0.4656], ["O", 0.057, 0.6874, 0.7437], ["Nb", 0.6232, 0.8806, 0.2724], ["Ta", 0.1618, 0.2059, 0.3418], ["O", 0.1981, 0.5975, 0.8442], ["O", 0.2062, 0.2156, 0.7878], ["O", 0.3965, 0.3299, 0.8579], ["O", 0.2871, 0.3799, 0.3238], ["O", 0.0282, 0.1783, 0.2942], ["O", 0.9945, 0.2774, 0.4848], ["O", 0.6843, 0.0677, 0.3137], ["Ta", 0.3447, 0.2262, 0.4623], ["Nb", 0.4039, 0.6656, 0.4852], ["Ta", 0.659, 0.9303, 0.5555], ["O", 0.0787, 0.3921, 0.7625], ["O", 0.3913, 0.2414, 0.6937], ["O", 0.04, 0.4755, 0.5466], ["O", 0.6271, 0.6295, 0.6972], ["O", 0.2248, 0.0904, 0.3291], ["O", 0.696, 0.3224, 0.3534], ["O", 0.3083, 0.0716, 0.4249], ["O", 0.4812, 0.487, 0.6268], ["O", 0.3704, 0.5295, 0.2274], ["O", 0.5763, 0.4418, 0.7703], ["O", 0.3465, 0.5732, 0.5477], ["Ta", 0.0114, 0.1294, 0.4666], ["O", 0.2541, 0.6295, 0.7447], ["O", 0.1725, 0.3612, 0.5925], ["O", 0.5651, 0.8771, 0.7977], ["O", 0.6819, 0.086, 0.5211], ["O", 0.2196, 0.8594, 0.3037], ["O", 0.7769, 0.0377, 0.2373], ["Ta", 0.5189, 0.4971, 0.8273], ["O", 0.7396, 0.8622, 0.8845], ["O", 0.1692, 0.867, 0.5036], ["O", 0.8658, 0.3988, 0.7214], ["Ta", 0.6166, 0.1932, 0.49], ["O", 0.0412, 0.1436, 0.398], ["N", 0.6695, 0.0902, 0.8663], ["O", 0.9389, 0.828, 0.5454], ["O", 0.9572, 0.1617, 0.8823], ["Ta", 0.3332, 0.8896, 0.5444], ["Ta", 0.9263, 0.4035, 0.4901], ["O", 0.8372, 0.217, 0.6442], ["O", 0.8801, 0.2686, 0.3513], ["O", 0.8589, 0.964, 0.4738], ["O", 0.2542, 0.967, 0.6914], ["O", 0.1961, 0.6203, 0.2495], ["Ta", 0.5216, 0.6818, 0.6566], ["Ta", 0.2711, 0.1434, 0.8374], ["O", 0.2469, 0.9637, 0.5927], ["Ta", 0.7914, 0.0289, 0.8551], ["N", 0.8827, 0.3551, 0.2613], ["Ta", 0.1493, 0.7595, 0.4446], ["O", 0.5456, 0.5219, 0.3584], ["Ta", 0.7173, 0.6574, 0.3418], ["O", 0.6555, 0.598, 0.8671], ["O", 0.3047, 0.305, 0.4081], ["O", 0.6607, 0.3898, 0.6766], ["O", 0.3355, 0.2239, 0.597], ["O", 0.2213, 0.7219, 0.5817], ["O", 0.4405, 0.8171, 0.2955], ["O", 0.155, 0.0908, 0.8924], ["O", 0.5149, 0.6893, 0.4167], ["O", 0.5533, 0.0809, 0.4331], ["Nb", 0.2954, 0.9794, 0.3617], ["O", 0.5413, 0.8186, 0.7012], ["Ta", 0.2485, 0.7122, 0.3134], ["O", 0.3641, 0.4477, 0.7192], ["Ta", 0.1847, 0.5481, 0.5964], ["Ta", 0.0524, 0.5218, 0.7243], ["O", 0.0501, 0.0425, 0.6112], ["O", 0.0579, 0.5713, 0.3354], ["O", 0.7796, 0.7558, 0.4018], ["N", 0.6016, 0.8037, 0.4996], ["Ta", 0.6952, 0.8481, 0.4341], ["N", 0.6555, 0.1156, 0.7311], ["Ta", 0.3424, 0.3859, 0.5785], ["O", 0.7826, 0.2751, 0.4401], ["Ta", 0.0944, 0.9704, 0.5549], ["Ta", 0.3636, 0.1124, 0.645], ["O", 0.3796, 0.3728, 0.5119], ["Ta", 0.6725, 0.1561, 0.3772], ["Ta", 0.5357, 0.4362, 0.7], ["O", 0.4087, 0.0997, 0.8443], ["O", 0.3107, 0.5999, 0.3483], ["O", 0.1648, 0.9738, 0.7978], ["O", 0.6275, 0.7859, 0.6056], ["Ta", 0.8766, 0.4376, 0.322], ["Ta", 0.6809, 0.9679, 0.7382], ["O", 0.7061, 0.9908, 0.4008], ["O", 0.5371, 0.144, 0.6423], ["O", 0.2878, 0.5094, 0.4437], ["N", 0.3497, 0.8815, 0.7793], ["Ta", 0.187, 0.3209, 0.7369], ["O", 0.3995, 0.8302, 0.8703], ["O", 0.0893, 0.843, 0.4043], ["O", 0.8139, 0.9827, 0.6875], ["O", 0.816, 0.5766, 0.317], ["O", 0.078, 0.5184, 0.6567], ["O", 0.7681, 0.3591, 0.5244], ["O", 0.8288, 0.0272, 0.7868], ["Ta", 0.3496, 0.7076, 0.8027], ["Ta", 0.8647, 0.1871, 0.283], ["H", 0.3, 0.5537, 0.2315], ["H", 0.4931, 0.6888, 0.2164], ["H", 0.1044, 0.5467, 0.245], ["H", 0.3628, 0.4801, 0.2577], ["H", 0.1367, 0.5068, 0.8327], ["H", 0.0324, 0.1481, 0.8903], ["H", 0.1545, 0.045, 0.9235], ["H", 0.7138, 0.7668, 0.8788]]}, "structure_after_r2scan": {"lattice_angstrom": [[11.424, 0.0, 0.0], [-5.712, 9.894, 0.0], [0.0, 0.0, 26.784]], "sites_fractional": [["W", 0.1663, 0.6168, 0.0554], ["Se", 0.8332, 0.2832, 0.9926], ["Se", 0.8321, 0.2823, 0.118], ["W", 0.3341, 0.9488, 0.0557], ["Se", 0.9989, 0.616, 0.9932], ["Se", 0.999, 0.6152, 0.1181], ["W", 0.1667, 0.117, 0.0563], ["Se", 0.833, 0.7828, 0.9929], ["Se", 0.8309, 0.7819, 0.1181], ["W", 0.3323, 0.4491, 0.0552], ["Se", 0.9996, 0.1159, 0.9943], ["Se", 0.9986, 0.116, 0.1182], ["W", 0.4991, 0.7829, 0.0548], ["Se", 0.1654, 0.4495, 0.993], ["Se", 0.1661, 0.4498, 0.1177], ["W", 0.499, 0.2826, 0.0555], ["Se", 0.1654, 0.9479, 0.9949], ["Se", 0.1663, 0.9487, 0.118], ["W", 0.6663, 0.6161, 0.0548], ["Se", 0.3324, 0.2824, 0.9933], ["Se", 0.3333, 0.284, 0.1182], ["W", 0.832, 0.9486, 0.0556], ["Se", 0.499, 0.6157, 0.9923], ["Se", 0.4997, 0.6159, 0.1165], ["W", 0.6665, 0.117, 0.055], ["Se", 0.3323, 0.7825, 0.9926], ["Se", 0.3337, 0.7824, 0.118], ["W", 0.8325, 0.4488, 0.0554], ["Se", 0.499, 0.116, 0.9928], ["Se", 0.5001, 0.1163, 0.1178], ["W", 0.9973, 0.7812, 0.056], ["Se", 0.6658, 0.4486, 0.9927], ["Se", 0.666, 0.4497, 0.1176], ["W", 0.9987, 0.2831, 0.0556], ["Se", 0.6666, 0.9503, 0.9927], ["Se", 0.6653, 0.9499, 0.1171], ["Nb", 0.3756, 0.5202, 0.3841], ["O", 0.4435, 0.0892, 0.5241], ["N", 0.1505, 0.1257, 0.5006], ["O", 0.4177, 0.5984, 0.8167], ["Ta", 0.5101, 0.0118, 0.8246], ["N", 0.0775, 0.2345, 0.6869], ["Ta", 0.1897, 0.8759, 0.7514], ["N", 0.6912, 0.7889, 0.3018], ["O", 0.4713, 0.0803, 0.348], ["Ta", 0.9325, 0.1082, 0.6454], ["O", 0.5499, 0.7851, 0.2128], ["Ta", 0.7072, 0.2498, 0.6904], ["O", 0.3397, 0.6205, 0.6426], ["O", 0.0123, 0.5847, 0.4547], ["O", 0.4915, 0.9136, 0.5782], ["O", 0.8394, 0.0523, 0.5798], ["N", 0.3241, 0.7847, 0.486], ["O", 0.2814, 0.8144, 0.3894], ["O", 0.532, 0.307, 0.4655], ["O", 0.0503, 0.6888, 0.7439], ["Nb", 0.6199, 0.8869, 0.2704], ["Ta", 0.1586, 0.215, 0.3419], ["O", 0.1896, 0.6237, 0.8446], ["O", 0.2023, 0.2178, 0.7899], ["O", 0.3912, 0.3342, 0.8618], ["O", 0.2854, 0.3898, 0.3255], ["O", 0.0258, 0.188, 0.2943], ["O", 0.9969, 0.2905, 0.4847], ["O", 0.6806, 0.0766, 0.3133], ["Ta", 0.3451, 0.2352, 0.4631], ["Nb", 0.4058, 0.6783, 0.4865], ["Ta", 0.6623, 0.9403, 0.5552], ["O", 0.0743, 0.398, 0.7673], ["O", 0.384, 0.2516, 0.6952], ["O", 0.0415, 0.486, 0.5474], ["O", 0.6186, 0.6403, 0.6992], ["O", 0.2226, 0.1002, 0.3297], ["O", 0.6942, 0.3323, 0.3543], ["O", 0.308, 0.0791, 0.4263], ["O", 0.4808, 0.4936, 0.6282], ["O", 0.3665, 0.5294, 0.2264], ["O", 0.566, 0.4531, 0.7734], ["O", 0.3494, 0.5837, 0.5485], ["Ta", 0.0093, 0.1395, 0.467], ["O", 0.25, 0.6311, 0.7448], ["O", 0.174, 0.3717, 0.594], ["O", 0.5616, 0.8675, 0.7902], ["O", 0.6815, 0.0946, 0.5207], ["O", 0.2181, 0.8674, 0.3048], ["O", 0.7734, 0.0445, 0.2378], ["Ta", 0.5082, 0.5038, 0.8321], ["O", 0.7651, 0.8796, 0.8813], ["O", 0.1707, 0.8788, 0.5053], ["O", 0.8618, 0.3989, 0.7244], ["Ta", 0.6176, 0.2035, 0.49], ["O", 0.0398, 0.1516, 0.3983], ["N", 0.6777, 0.0948, 0.8584], ["O", 0.9406, 0.8429, 0.5462], ["O", 0.9747, 0.1884, 0.8786], ["Ta", 0.3348, 0.8993, 0.546], ["Ta", 0.9271, 0.4147, 0.4906], ["O", 0.8149, 0.2051, 0.6523], ["O", 0.8777, 0.2773, 0.3507], ["O", 0.8551, 0.9762, 0.4752], ["O", 0.2341, 0.9772, 0.6921], ["O", 0.1973, 0.6278, 0.2507], ["Ta", 0.5251, 0.6956, 0.6542], ["Ta", 0.2747, 0.1486, 0.838], ["O", 0.2474, 0.9716, 0.5933], ["Ta", 0.8109, 0.0453, 0.8535], ["N", 0.8814, 0.3652, 0.2614], ["Ta", 0.1501, 0.7721, 0.4459], ["O", 0.5455, 0.5341, 0.3599], ["Ta", 0.7179, 0.6675, 0.3414], ["O", 0.6462, 0.6106, 0.8701], ["O", 0.3046, 0.3149, 0.4095], ["O", 0.651, 0.3902, 0.684], ["O", 0.3297, 0.2296, 0.5978], ["O", 0.2238, 0.7315, 0.5838], ["O", 0.4372, 0.8219, 0.2969], ["O", 0.1625, 0.087, 0.8937], ["O", 0.5139, 0.7044, 0.4168], ["O", 0.5544, 0.0895, 0.4335], ["Nb", 0.2924, 0.9885, 0.362], ["O", 0.5493, 0.8442, 0.6922], ["Ta", 0.2479, 0.7203, 0.3139], ["O", 0.3553, 0.4512, 0.7214], ["Ta", 0.183, 0.5558, 0.5983], ["Ta", 0.0492, 0.5255, 0.7266], ["O", 0.0516, 0.0527, 0.6137], ["O", 0.0553, 0.5796, 0.3361], ["O", 0.7803, 0.7677, 0.4013], ["N", 0.6035, 0.8134, 0.4992], ["Ta", 0.6953, 0.8593, 0.4329], ["N", 0.6409, 0.1157, 0.7425], ["Ta", 0.3433, 0.3951, 0.5794], ["O", 0.7836, 0.2866, 0.4402], ["Ta", 0.0971, 0.9831, 0.5561], ["Ta", 0.3544, 0.1194, 0.6481], ["O", 0.3813, 0.3807, 0.5129], ["Ta", 0.6701, 0.1646, 0.3767], ["Ta", 0.5285, 0.4457, 0.7037], ["O", 0.4242, 0.1211, 0.8344], ["O", 0.3032, 0.6066, 0.352], ["O", 0.1652, 0.9752, 0.8008], ["O", 0.6328, 0.7893, 0.6015], ["Ta", 0.8746, 0.447, 0.322], ["Ta", 0.6821, 0.9729, 0.7381], ["O", 0.7099, 0.0046, 0.4], ["O", 0.5257, 0.1439, 0.6492], ["O", 0.293, 0.5188, 0.4463], ["N", 0.3474, 0.8867, 0.7718], ["Ta", 0.1805, 0.3263, 0.7414], ["O", 0.4086, 0.8567, 0.8611], ["O", 0.0887, 0.8538, 0.4048], ["O", 0.8187, 0.9758, 0.689], ["O", 0.8137, 0.5851, 0.3159], ["O", 0.0765, 0.5222, 0.6583], ["O", 0.7687, 0.368, 0.5249], ["O", 0.8352, 0.0362, 0.7847], ["Ta", 0.3448, 0.7175, 0.8033], ["Ta", 0.8613, 0.1958, 0.2826], ["H", 0.2959, 0.5522, 0.2326], ["H", 0.4869, 0.6851, 0.2161], ["H", 0.1052, 0.5592, 0.243], ["H", 0.3682, 0.4835, 0.2564], ["H", 0.1282, 0.528, 0.8406], ["H", 0.0409, 0.1761, 0.8969], ["H", 0.1563, 0.0265, 0.9209], ["H", 0.7216, 0.7795, 0.8793]]}, "definitions": "The barrier for holes is the channel's valence edge less the insulator's, and that for electrons is the insulator's conduction edge less the channel's. By our own rule, the glass's valence edge passes over one filled level for every 20 anions, which in oxides usually puts it 0.2 to 0.7 eV under the highest, and with nitrogen can put it further. Its conduction edge passes over up to as many empty levels that are spread over fewer than ten atoms.", "run_times": ["r²SCAN and HSE06 on the channel in our DFT code, 2 runs (3 to 12 atoms): 24 to 45 s each on 16 vCPUs (AMD EPYC, Intel Xeon).", "melt, quench and vibrations of the glass with PET-MAD, 6 runs (98 atoms): 1,876 to 2,404 s each on 4 vCPUs (AMD EPYC).", "r²SCAN relaxation of the glass in our DFT code, 6 runs (98 atoms): 237 to 510 s each on 16 vCPUs (AMD EPYC, Intel Xeon).", "levels of the glass in our DFT code, once with HSE06 and twice with dielectric-dependent PBE0, 6 runs (98 atoms): 251 to 741 s each on 16 vCPUs (AMD EPYC, Intel Xeon).", "melt and quench of the film with PET-MAD, 16 runs (130 atoms): 997 to 2,521 s each on 4 vCPUs (AMD EPYC, Intel Xeon).", "relaxation of the sheet on the film with PET-MAD and D3, 16 runs (166 atoms): 310 to 931 s each on 4 vCPUs (AMD EPYC, Intel Xeon).", "r²SCAN+rVV10 relaxation of the stack in our DFT code, 16 runs (166 atoms): 125 to 437 s each on 16 vCPUs (AMD EPYC, Intel Xeon)."]}